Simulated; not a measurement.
{"formula": "MgPd2CuH", "space_group": "P4/mmm", "property": "Bader charges", "method": {"name": "r²SCAN, with Bader's analysis of the density", "program": "our DFT code", "known_error": "In our tests on over 100 crystals, our DFT code's and VASP's mean charges of an element differed by 0.01 e in the median, and by about 0.3 e at most, in perchlorates, where our DFT code's match a calculation with all the electrons."}, "notes": ["A Bader charge is not an oxidation state: in a salt it's usually smaller, and in an alloy it also counts how the atoms share the space.", "Our own script averages the atoms' charges, and gives any maximum of the density on a bond between two like atoms of a non-metal or metalloid to those atoms.", "Electrons between the atoms, as in an electride, count as an atom's unless the density has a maximum there."], "structure": {"cell": {"a": 4.034, "c": 3.662}, "sites": [["Mg", "1a", 0, 0, 0], ["Pd", "2e", 0, 0.5, 0.5], ["Cu", "1c", 0.5, 0.5, 0], ["H", "1d", 0.5, 0.5, 0.5]], "relaxed_in": "r²SCAN", "starting_structure": "a calculated one from the Open Quantum Materials Database"}, "values": {"mean_charges_e": {"Mg": 1.59, "Pd": -0.73, "Cu": 0.0, "H": -0.15}, "mean_basin_volumes_Å3": {"Mg": 5.4, "Pd": 19.2, "Cu": 13.0, "H": 2.9}}, "ground_state": {"method": "r²SCAN", "program": "our DFT code", "energy_above_hull_meV_per_atom": 0, "magnetic_order": "none"}, "run_times": {"this_property": ["Our DFT code, r²SCAN single point with Bader charges (5 atoms, 1,458 k-points): 10 s on 4 vCPUs (Intel Xeon)."]}}